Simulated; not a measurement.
{"formula": "Zr4TaAl3", "space_group": "I4/mcm", "property": "relaxed structure and formation energy", "method": {"name": "r²SCAN", "program": "dft", "known_error": "On alloys and other crystals with few anions or none in our tests, it missed measured formation enthalpies by 0.05 eV per atom and volumes by 1.5% on average. Its competing phases and elements may have used any of our builds. Put on one zero, their energies agreed within 0.13 meV per atom in nine of ten, but about one magnetic run in fifty ended in another state."}, "notes": ["A learned potential took the relaxation's first steps, and DFT finished it. No distortion of lower symmetry was looked for, except any that an order of spins or orbitals brings, so the crystal may be unstable against one.", "The values with spin–orbit coupling rest on a further run, with no atom moved and the spins started along c. All the others leave it out.", "The hull is built from a list of measured and predicted phases of these elements, in the same method. Most of those were relaxed by a learned potential and then loosely by DFT, which in a few left the potential's cell as it was.", "In our tests the cohesive energies of 22 transition metals missed by 0.4 eV per atom on average, and a compound carries its elements' errors in proportion.", "The states at the Fermi level are averaged over about 0.1 eV.", "A label such as Al1 counts that element's sites, in the structure's order.", "The formation energy is relative to ω-Zr (lower in r²SCAN than its usual form), bcc Ta and fcc Al.", "Our list of phases has no other structure of this formula, so none was compared.", "r²SCAN can give a metal moments that are too large, or that the real one lacks, and can choose the wrong order."], "structure": {"cell": {"a": 10.903, "c": 5.36}, "sites": [["Zr", "16k", 0.0806, 0.2235, 0], ["Ta", "4b", 0, 0.5, 0.25], ["Al", "4a", 0, 0, 0.25], ["Al", "8h", 0.1577, 0.6577, 0]], "relaxed_in": "r²SCAN", "before_relaxation": {"source": "a calculated one, made by putting other elements into a structure from the Materials Project or the Crystallography Open Database and relaxing it with the learned potential PET-OMat", "space_group": "I4/mcm", "cell": {"a": 10.882, "c": 5.375}, "sites": [["Zr", "16k", 0.0796, 0.2236, 0], ["Ta", "4b", 0, 0.5, 0.25], ["Al", "4a", 0, 0, 0.25], ["Al", "8h", 0.1586, 0.6586, 0]]}}, "values": {"formation_energy_eV_per_atom": -0.412, "energy_above_hull_meV_per_atom": 37, "cohesive_energy_eV_per_atom": 5.6, "band_gap_eV": 0.0, "states_at_fermi_level_per_eV_per_atom": 0.6, "unenhanced_sommerfeld_coefficient_mJ_per_K2_per_mol_of_atoms": 1.41, "density_g_per_cm3": 6.53, "volume_Å3_per_atom": 19.91, "magnetic_order": "antiferromagnetic", "kind_of_order_is_decided_in_this_method": true, "net_moment_μB_per_formula_unit": 0.0, "formation_energy_with_spin_orbit_eV_per_atom": -0.413, "band_gap_with_spin_orbit_eV": 0.0, "states_at_fermi_level_with_spin_orbit_per_eV_per_atom": 0.6, "dimensions_of_bonding": 3, "is_polar": false, "nearest_neighbours_Å": {"Al–Al": 2.68, "Ta–Ta": 2.68, "Ta–Al": 2.78, "Zr–Al": 2.9}, "neighbours": {"Zr": "6 Al at 2.90 to 3.09 Å, 7 Zr at 3.02 to 3.66 Å and 2 Ta at 3.41 Å", "Ta": "2 Ta at 2.68 Å, 4 Al at 2.78 Å and 8 Zr at 3.41 Å", "Al1": "2 Al at 2.68 Å and 8 Zr at 2.92 Å", "Al2": "2 Ta at 2.78 Å and 8 Zr (2 at 2.90, 2 at 2.94 and 4 at 3.09 Å)"}, "lowest_mixture_of_other_formulas": [{"formula": "Zr4Al3", "space_group": "P6/mmm", "share_of_atoms": 0.875, "formation_energy_eV_per_atom": -0.512, "structure_is_from": "the Materials Project"}, {"formula": "Ta", "space_group": "P-42_1m", "share_of_atoms": 0.125, "formation_energy_eV_per_atom": -0.01, "lies_below_the_elements_reference": true, "structure_is_from": "the Materials Project"}], "energy_above_that_mixture_meV_per_atom": 37}, "run_times": {"relaxation_and_ground_state": ["The learned potential PET-MAD, first guess at the structure, which DFT may not use (16 atoms): 17 s on 4 vCPUs (Intel Xeon).", "r²SCAN single point, 30 runs: from 19 s (16 atoms, 160 k-points, light settings) to 6.3 min (16 atoms, 160 k-points, spin-polarised, light settings) on 4 vCPUs, summing to 47 min.", "r²SCAN single point, 4 runs (spin-polarised, light settings): from 9 s (16 atoms, 160 k-points) to 66 s (32 atoms, 80 k-points) on 16 vCPUs (AMD EPYC), summing to 1.9 min.", "r²SCAN relaxation (16 atoms, 160 k-points, spin-polarised, 5 steps): 65 s on 4 vCPUs (Intel Xeon 6975P-C).", "r²SCAN relaxation (32 atoms, 160 k-points, spin-polarised, 4 steps): 41 s on 16 vCPUs (AMD EPYC).", "r²SCAN single point (16 atoms, 160 k-points, spin-polarised, light settings): 2.6 min on 4 vCPUs (Intel Xeon 6975P-C).", "r²SCAN single point with band energies (32 atoms, 160 k-points, bands at 66 k-points, spin-polarised): 63 s on 16 vCPUs (AMD EPYC).", "r²SCAN single point with density of states (32 atoms, 32 k-points, 256-point k-mesh for the density of states, spin-polarised): 55 s on 4 vCPUs (Intel Xeon 6975P-C).", "r²SCAN+SOC single point with density of states (32 atoms, 32 k-points, 256-point k-mesh for the density of states): 12 min on 16 vCPUs (AMD EPYC).", "Together these used 7.6 vCPU-hours."]}}